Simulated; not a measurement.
{"formula": "AgGeO3", "space_group": "Pmma", "property": "effective masses", "method": {"name": "r²SCAN+rVV10 without spin–orbit coupling or phonons, as the bare bands' conductivity masses, averaged over each edge's carriers at 300 K", "program": "The DFT code and BoltzTraP2 26.3.1", "known_error": "We have no test on magnets or on bands as narrow as its holes', whose masses depend strongly on the functional, and whose real carriers often hop as small polarons."}, "notes": ["The layers lie in the ab plane.", "By the lengths of its bonds it only just counts as layered, so the mass within its layers needn't be that of separate sheets.", "A carrier's mass is the harmonic mean over directions.", "The distance to the next band is the least at one k-point, among the states within 0.1 eV of the edge.", "The moments are held in their order, which a real crystal may have lost at 300 K. Another order, even of nearly the same energy, can halve or double a heavy mass.", "The remaining notes are on the crystal's structure and ground state.", "Without a U, the gap in r²SCAN+rVV10 of a compound with moments on an open d shell can be several times too narrow.", "r²SCAN+rVV10 can choose the wrong magnetic order, or give one to a crystal that really has none."], "caution": "Some of these results are doubtful; see the notes after them.", "values": {"electron_mass_mₑ": 1.7, "electron_masses_by_direction_mₑ": {"along b": 0.91, "along a": 1.9, "along c": 8.9}, "electron_mass_within_layers_mₑ": 1.2, "electron_density_of_states_mass_mₑ": 4.4, "effective_density_of_conduction_states_at_300_K_per_cm3": 2.3e+20, "distance_to_the_next_conduction_band_of_its_spin_eV": 0.0, "hole_mass_mₑ": 4.1, "hole_masses_by_direction_mₑ": {"along b": 2.2, "along a": 4.3, "along c": 19}, "hole_mass_within_layers_mₑ": 3.0, "hole_density_of_states_mass_mₑ": 12, "effective_density_of_valence_states_at_300_K_per_cm3": 1.1e+21, "distance_to_the_next_valence_band_of_its_spin_eV": 0.0}, "structure": {"cell": {"a": 10.714, "b": 3.172, "c": 3.759}, "sites": [["Ag", "2a", 0, 0, 0], ["Ge", "2f", 0.25, 0.5, 0.4265], ["O", "2e", 0.25, 0, 0.6547], ["O", "4j", 0.1094, 0.5, 0.19]], "relaxed_in": "r²SCAN+rVV10", "starting_structure": "a calculated one from the Alexandria database"}, "ground_state": {"method": "r²SCAN+rVV10", "program": "dft", "energy_above_hull_meV_per_atom": 145, "magnetic_order": "antiferromagnetic"}, "notes_on_the_results": {"notes": ["Two bands of one spin meet at the conduction bottom, to within 5 meV.", "Two bands of one spin meet at the valence top, to within 5 meV.", "The gap of these bands, 0.68 eV, is well under HSE06's, 2.16, so their edges may be other states than the real ones, or have other shapes.", "The magnetic cell is twice as large as the crystal's primitive cell. That folds the bands, so the next band can be the same one, brought from another wavevector.", "The remaining notes are on the crystal's structure and ground state.", "The crystal's relaxation moved far from the starting structure.", "Started from a learned potential's guess instead, DFT relaxes the crystal into another form, with space group Pmma and 12.67 Å³ per atom, which is 10 meV per atom lower.", "Another structure of this formula, one from the Materials Project in space group Pmma too but with its atoms arranged differently, lies 40 meV per atom below the crystal."]}, "run_times": {"this_property": ["r²SCAN+rVV10 single point with band energies, 7 runs (20 atoms, 150 k-points, spin-polarised): from 11 s (bands at 2 k-points) to 43 s (bands at 320 k-points) on 16 vCPUs (AMD EPYC), summing to 3.3 min.", "BoltzTraP2, band interpolation and Boltzmann transport (20 atoms, 8 bands, 749 irreducible k-points): 20 s on 4 vCPUs (AMD EPYC).", "Together these used 54 vCPU-minutes."]}}